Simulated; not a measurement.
{"formula": "BaZrS3", "space_group": "Pnma", "property": "the electronic and static permittivities, Born charges and optical vibrations at Γ", "method": {"name": "the dielectric response, starting from the crystal as relaxed in r²SCAN0", "program": "our DFT code", "run_in": "r²SCAN0", "by_quantity": ["birefringence: r²SCAN0, of the electrons alone, at long wavelengths; in size", "refractive index: r²SCAN0, of the electrons alone, at long wavelengths"], "in_general": "Perturbation theory gives the electronic permittivity and, except in most magnets, the Born charges. Where it can't take the ground state's functional, another stands in. Harmonic vibrations give the ions' part. Against measurements, r²SCAN's electronic permittivity was typically 5% off (HSE06's 2%), at worst 31% high or 66% low, and the top frequency 3%. Across 120 crystals, r²SCAN's static permittivity was typically 4% off below 20, and 21% above. Our DFT code gives the electrons' response and force constants. A repeat uses VASP. Our own scripts take slopes where runs give only forces or Berry phases, impose symmetry and sum rules, find the modes, and apply Gonze and Lee's formulas.", "caveats": ["Our DFT code calculated the response to a field and the vibrations at Γ by perturbation theory in r²SCAN0, for the relaxed crystal. The force constants come from a coarser k-mesh than usual, and are corrected by the change that r²SCAN shows between the two. The field's k-mesh was a little too coarse. So the response is corrected by two thirds of the change that r²SCAN shows from that mesh to a converged one, since HSE06's electronic permittivity changed by about that share in our tests.", "Those differ slightly, which adds to the error of any difference between the runs, and can by itself fail a check."]}, "caution": "Some of these results are doubtful; see the notes after them.", "values": {"electronic_permittivity": 6.94, "static_permittivity": null, "refractive_index": 2.634, "birefringence": 0.014, "lowest_optical_vibration_at_Γ_in_cm⁻¹": 54, "highest_vibration_at_Γ_without_the_longitudinal_shift_in_cm⁻¹": 435, "highest_vibration_at_Γ_with_the_longitudinal_shift_in_cm⁻¹": 435}, "structure": {"cell": {"a": 7.102, "b": 9.998, "c": 7.021}, "sites": [["Ba", "4c", 0.0454, 0.25, 0.4904], ["Zr", "4a", 0, 0, 0], ["S", "4c", 0.4942, 0.25, 0.5621], ["S", "8d", 0.2118, 0.5324, 0.7119]], "relaxed_in": "r²SCAN0", "starting_structure": "a calculated one from the Materials Project"}, "notes_on_the_results": {"notes": ["Our DFT code calculated the response to a field and the vibrations at Γ by perturbation theory in r²SCAN0, for the relaxed crystal. The force constants come from a coarser k-mesh than usual, and are corrected by the change that r²SCAN shows between the two. The field's k-mesh was a little too coarse. So the response is corrected by two thirds of the change that r²SCAN shows from that mesh to a converged one, since HSE06's electronic permittivity changed by about that share in our tests. Uncorrected, its mean is 6.82.", "Electronic permittivity ε∞, with the ions held: 6.98 along a, 6.94 along b and 6.90 along c, with a mean of 6.94. Well below the gap and above the vibrations, the mean gives a refractive index of 2.634, and the birefringence is 0.014.", "Born charges in e, as means over directions: Ba +2.67, Zr +7.23, S1 −3.31 (principal values −5.97, −2.10 and −1.86), S2 −3.30 (principal values −5.88, −2.03 and −1.98).", "The static permittivity is too unsure to count as a result. It rests on a soft polar vibration, at about 116 cm⁻¹, which may need a finer k-mesh than this calculation has. As calculated, the static permittivity would be 52.8 along a, 56.8 along b and 56.9 along c, with a mean of 55.5. The lowest vibration that adds 0.1 or more is at 57 cm⁻¹ (kinetic energy 86% Zr). The polar vibrations' mean frequency, weighted by what each adds and taken over inverse squares, is only roughly 94 cm⁻¹.", "Optical vibrations at Γ, without the longitudinal shift, run from 54 to 435 cm⁻¹, and number 57. The lowest one's kinetic energy is 51% Ba, 35% Zr and 14% S, and the highest one's 100% S. With the field that a long polar wave brings, the polar vibrations reach 409 cm⁻¹ at most, so the highest frequency is still the 435 of one that isn't polar."], "on_the_method": {"caveats": ["The static permittivity is too unsure to count as a result. It rests on a soft polar vibration, at about 116 cm⁻¹, which may need a finer k-mesh than this calculation has."]}}, "run_times": {"this_calculation": ["Our DFT code, r²SCAN0 DFPT Γ-point phonons with their ground state (20 atoms, 8 k-points): 21 min on 16 vCPUs (AMD EPYC).", "Our DFT code, r²SCAN DFPT Γ-point phonons with their ground state, 2 runs (20 atoms): 23 s (8 k-points) and 1.7 min (72 k-points) on 16 vCPUs (AMD EPYC).", "Our DFT code, r²SCAN0 single point (20 atoms, 3×3×3 k-mesh): 24 s on 16 vCPUs (AMD EPYC).", "Our DFT code, r²SCAN0 DFPT permittivity and Born charges with their ground state (20 atoms, 3×3×3 k-mesh): 8.6 min on 32 vCPUs (AMD EPYC).", "Our DFT code, r²SCAN DFPT permittivity and Born charges with their ground state (20 atoms, 3×3×3 k-mesh): 67 s on 16 vCPUs (AMD EPYC).", "Our DFT code, r²SCAN DFPT permittivity and Born charges with their ground state (20 atoms, 72 k-points, further k-points of its own for the field's response): 85 s on 16 vCPUs (AMD EPYC).", "Together these used 11 vCPU-hours."]}}